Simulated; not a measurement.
{"title": "A matched pair for the selective deposition of Si: Si₃H₈, with no inhibitor, on Cl-terminated SiGe and on SiO₂", "precursor": "Si₃H₈ [trisilane]", "series": ["Selective deposition: Si₃H₈ [trisilane], with no inhibitor, on two surfaces. The first is each member in turn, and the second is amorphous SiO₂ with 4.1 OH per nm²", "Selective deposition: each precursor, with no inhibitor, on two surfaces. The first is Si₀.₅Ge₀.₅(100)-(2×1), with one Cl on each dimer atom, and the second is amorphous SiO₂ with 4.1 OH per nm²"], "method": "Plane-wave PAW DFT, on periodic slabs. Learned potentials quenched any glass and proposed the poses and paths, and r²SCAN+rVV10 refined the lowest, so it gives the structures, bond lengths and charges. The other functionals' energies are single points on those structures, with hybrids only where the slab has a gap. A lower pose or path may exist, and only a few sorts of first reaction were searched.", "known_errors": "Such calculations failed our test of whether they predict a measured selectivity. A kinetic rule, which we fixed beforehand, turned their energies into a call of growth on one surface, on the other, or with no selectivity. It was right for 22 of 50 published cases (44%), where always saying “no selectivity” is right for 25. Of the 25 selective cases it got 6 and had 3 backwards, and it called 9 of the other 25 selective. Where all the functionals agreed it was right for 19 of 38. On 24 further cases it got 11, as does that same guess. This tests the slabs, the energies and that rule together, and says nothing of any one energy's accuracy. The simpler comparisons of rates that are given here weren't tested themselves, and neither they nor the methods' agreement should be read as a forecast of whether or where a film grows. Each surface is one small, ideal patch, which is taken to stay as it is. A rate is that of the most reactive site that was found, however scarce, so a face with few such sites can seem as reactive as one with many. Steps, grain boundaries, dirt, later reactions, the precursor's decomposition in the gas and the growth of nuclei are left out, so a ratio of first steps' rates isn't a film's selectivity. This method's transition states missed our check against measurements: r²SCAN+rVV10 put 18 of 19, mostly of small molecules on silicon and metals, lower against the gas than experiments do, and was off by 0.38 eV on average (76% of their mean size, or 3.7 decades in a rate at 250 °C), and rev-vdW-DF2 by 0.30 eV (59%). A second check judged r²SCAN+rVV10's mean errors by pass marks that we fixed beforehand. Its measurements are mostly of small molecules, and its desorptions mostly of weakly bound ones, near 200 K. The 55 free-energy barriers to desorption from metals were 22% off, mostly too high, which passes, but is no better than guessing one value for all (rev-vdW-DF2 was 30% off, mostly too low, and misses). Without Au and Ag r²SCAN+rVV10's error is 32%, which would miss. The 31 on bare oxides and graphite were 18% off, which passes (rev-vdW-DF2 was 29% off, and misses). The 20 prefactors of desorption were 1.5 decades off, mostly too high, which only just passes, but is no better than guessing one value for all. The 16 free-energy barriers to a first reaction on metals were 26% off, mostly too low, which misses (rev-vdW-DF2 was 26% off, mostly too low, and misses). The 14 free-energy barriers to a layer's decomposition on metals were 51% off, mostly too high, which misses, and is no better than guessing one value for all (rev-vdW-DF2 was 50% off, and misses). The worst was four times too high, in a perfect layer that left its fragments no free site, and 3 more layers gave no value. The 10 chances that a precursor reacts at a collision were 4.2 decades off, too high in 8, which misses, and is no better than guessing one value for all (rev-vdW-DF2 was 4.0 decades off, too high in 8, and misses). About half of those references are our estimates from the dose that saturates a face, whereas the calculation is for its best site. The 12 chances that H₂ or CH₄ reacts at a collision with a metal were 1.6 decades off, too high in 12, which passes (rev-vdW-DF2 was 1.0 decades off, too high in 10, and passes). The 43 full layers' densities were 27% off, which misses. On metals the outcome was right for 42 of 43 molecules that react on heating, and 18 of 27 that leave whole, which misses. Another 5 of its slowest cases hadn't ended. No rate was checked for a precursor of Mo, Ru or Hf, on a native oxide, or for any precursor on a layer. The SiO₂ slab isn't in its lowest form. The values here count from the slab as it was prepared, unless they say otherwise.", "definitions": "Energies are electronic ones, in eV, with no zero-point term. A binding energy, a top and a reaction energy count from the surface and the molecule apart, and are negative where they lie lower. A reaction's top is its highest saddle, or what stands in for one, and its products may lie higher still. Its barrier is that top above the whole molecule's bound state, as it's given. No barrier was searched between that state and the gas or a path's start, so the desorption barrier is taken as the binding's size. A reaction's values are those of the site where its path was followed, and its product may lie lower at another. A table of the fastest reaction's rates takes each method's own fastest at each temperature. A star marks what is bound to the surface, and ·H a molecule or ligand that has taken up a hydrogen.", "rates": {"about": "Rates are by transition-state theory, from each named method's energies on r²SCAN+rVV10's structures, with a value for each temperature. The spread is the range of the methods' logarithms. rev-vdW-DF2 and optB88-vdW are close kin, so their agreement shows little. Gases are ideal, with their translation, rigid rotation, symmetry number and spin. Calculated vibrations are r²SCAN+rVV10's harmonic ones, of the whole molecule and of the surface's light atoms that it engages. A small imaginary one counts as real, and any under 50 cm⁻¹ is raised to that. Estimated vibrations come from a rule of ours, which turns a gas's rigid motions into soft vibrations and is fitted to calculated ones, so their prefactors are only typical ones. On 919 calculated states, most of them outside that fit, it misses the free energy's thermal part by 12% on average (about 13-fold in a rate at 280 °C), and by far more with bulky ligands, so it's shifted to match a like calculated state where there is one. Every site is taken to cover 0.2 nm², to match the calculated one, to ignore its neighbours and to trap each molecule that strikes it while it's empty. Desorption follows from that by detailed balance. “At once” marks a constant over kT/h, about 10¹³ s⁻¹, where this theory fails and no spread is given. A reaction's rate is how fast an unreacted site is converted for good, if that were its only reaction. A product can fall back until its by-product leaves, or until a further step uses it up, which is assumed to take a second. Only the time that a site spends unreacted is counted, so a rate can exceed that step's. The rate includes the wait for a molecule, so it can't exceed the collisions, and methods that all reach that limit may still differ on the barrier. Tunnelling, other conformers and a weakly bound molecule's free gliding are left out, so the spread isn't the whole error. These are single steps on an ideal face, and not rates of growth.", "celsius": [400, 500, 600], "pressures_Pa": {"precursor": 10}}, "surfaces": {"Cl-terminated SiGe": {"is": "Si₀.₅Ge₀.₅(100)-(2×1), with one Cl on each dimer atom", "note": "The alloy is one random arrangement, with each layer half Ge and every dimer Si–Ge, whereas Ge gathers at a real face.", "slab's_band_edges_from_the_vacuum_eV": {"r²SCAN+rVV10": {"highest_filled": -6.31, "lowest_empty": -4.83}, "HSE06-D3(BJ)": {"highest_filled": -6.61, "lowest_empty": -4.71}}}, "SiO₂": {"is": "amorphous SiO₂ with 4.1 OH per nm²", "note": "This is one patch of 1.5 nm² of one glass, whose sites differ from each other and from other patches'. It has strained small rings, and hollows about 5 Å deep.", "slab's_band_edges_from_the_vacuum_eV": {"r²SCAN+rVV10": {"highest_filled": -8.15, "lowest_empty": -1.93}, "HSE06-D3(BJ)": {"highest_filled": -9.09, "lowest_empty": -1.75}}}}, "precursor_on_the_clean_surfaces": {"Cl-terminated SiGe": {"cell": "1.22 nm², 80 atoms before the gas, 2×2 k-points and 510 eV", "whole_molecule": {"held_by": "no bond or hydrogen bond, going by distances", "shortest_distances_Å": {"its Si to the face's Cl": 3.79}, "binding_energy_eV": {"r²SCAN+rVV10": -0.32, "rev-vdW-DF2": -0.32, "optB88-vdW": -0.46, "HSE06-D3(BJ)": -0.43, "ωB97M-V": -0.39, "spread": "0.14 eV (44%)"}, "vibrations": "calculated", "desorption": {"log10_rate_constant_per_second": {"r²SCAN+rVV10": ["at once", "at once", "at once"], "rev-vdW-DF2": ["at once", "at once", "at once"], "optB88-vdW": ["at once", "at once", "at once"], "HSE06-D3(BJ)": ["at once", "at once", "at once"], "ωB97M-V": ["at once", "at once", "at once"]}}}, "fastest_reaction_by_r²SCAN+rVV10_at_500_C": {"equation": "Cl* + Si₃H₈ → H* + SiH(SiH₃)₂Cl", "sort": "a swap of its H for the face's Cl", "lengths_at_its_top_Å": {"Si–H, parting": 1.68, "Si–Cl, forming": 2.66, "H–Ge, forming": 1.64}, "barrier_eV": {"r²SCAN+rVV10": 1.42, "rev-vdW-DF2": 1.34, "optB88-vdW": 1.34, "HSE06-D3(BJ)": 1.39, "ωB97M-V": 1.36, "spread": "0.08 eV (6%)"}, "top_eV": {"r²SCAN+rVV10": 1.1, "rev-vdW-DF2": 1.03, "optB88-vdW": 0.88, "HSE06-D3(BJ)": 0.96, "ωB97M-V": 0.98, "spread": "0.22 eV (20%)"}, "reaction_energy_with_the_by_product_in_the_gas_eV": {"r²SCAN+rVV10": -0.2, "rev-vdW-DF2": -0.17, "optB88-vdW": -0.13, "HSE06-D3(BJ)": -0.16, "ωB97M-V": -0.24, "spread": "0.11 eV (55%)"}, "desorption_barrier_of_the_by_product_eV": {"r²SCAN+rVV10": 0.37, "rev-vdW-DF2": 0.38, "optB88-vdW": 0.54, "HSE06-D3(BJ)": 0.52, "ωB97M-V": 0.46, "spread": "0.17 eV (46%)"}, "vibrations": "calculated", "log10_prefactor_per_second_at_500_C": 10.8}, "log10_rate_of_the_fastest_reaction_per_site_per_second": {"r²SCAN+rVV10": [-10.0, -8.8, -7.9], "rev-vdW-DF2": [-9.4, -8.3, -7.4], "optB88-vdW": [-8.3, -7.3, -6.6], "HSE06-D3(BJ)": [-8.9, -7.9, -7.0], "ωB97M-V": [-9.0, -7.9, -7.1], "spread": [1.7, 1.5, 1.3]}, "other_reactions": [{"equation": "Si₃H₈ → SiH(SiH₃)₂* + H*", "r²SCAN+rVV10": {"top_eV": 1.4, "reaction_energy_eV": 0.17}, "notes_on_the_results": {"doubts": ["At 500 °C its product mostly falls back."]}}, {"equation": "Cl* + Si₃H₈ → SiH₃* + SiH₂(SiH₃)Cl", "doubts": ["Some of these results are doubtful; see the notes after them."], "r²SCAN+rVV10": {"top_eV": 1.5, "reaction_energy_with_the_by_product_in_the_gas_eV": -0.62}, "notes_on_the_results": {"doubts": ["Another proposed path, which might be lower, came to nothing in DFT."]}}]}, "SiO₂": {"cell": "1.45 nm², 101 atoms before the gas, 1×1 k-points and 540 eV", "whole_molecule": {"held_by": "1 dihydrogen bond between its H and the face's H", "shortest_distances_Å": {"its H to the face's H": 1.86}, "binding_energy_eV": {"r²SCAN+rVV10": -0.65, "rev-vdW-DF2": -0.64, "optB88-vdW": -0.9, "HSE06-D3(BJ)": -0.85, "ωB97M-V": -0.73, "spread": "0.26 eV (40%)"}, "vibrations": "calculated", "desorption": {"log10_rate_constant_per_second": {"r²SCAN+rVV10": [13.1, "at once", "at once"], "rev-vdW-DF2": ["at once", "at once", "at once"], "optB88-vdW": [11.3, 12.0, 12.5], "HSE06-D3(BJ)": [11.6, 12.3, 12.8], "ωB97M-V": [12.5, 13.0, "at once"]}}}, "fastest_reaction_by_r²SCAN+rVV10_at_500_C": {"equation": "O–H* + Si₃H₈ → O–SiH(SiH₃)₂* + H₂", "sort": "exchange of its H with the face's O–H", "lengths_at_its_top_Å": {"O–H, parting": 1.18, "Si–H, parting": 1.75, "H–H, forming": 1.04, "Si–O, forming": 1.82}, "barrier_eV": {"r²SCAN+rVV10": 1.65, "rev-vdW-DF2": 1.61, "optB88-vdW": 1.69, "HSE06-D3(BJ)": 1.78, "ωB97M-V": 1.95, "spread": "0.34 eV (21%)"}, "top_eV": {"r²SCAN+rVV10": 1.0, "rev-vdW-DF2": 0.97, "optB88-vdW": 0.79, "HSE06-D3(BJ)": 0.93, "ωB97M-V": 1.21, "spread": "0.42 eV (42%)"}, "reaction_energy_with_the_by_product_in_the_gas_eV": {"r²SCAN+rVV10": -0.95, "rev-vdW-DF2": -0.97, "optB88-vdW": -1.23, "HSE06-D3(BJ)": -1.02, "ωB97M-V": -1.02, "spread": "0.28 eV (29%)"}, "desorption_barrier_of_the_by_product_eV": {"r²SCAN+rVV10": 0.04, "rev-vdW-DF2": 0.05, "optB88-vdW": 0.07, "HSE06-D3(BJ)": 0.06, "ωB97M-V": 0.05, "spread": "0.03 eV"}, "vibrations": "calculated", "log10_prefactor_per_second_at_500_C": 11.8}, "log10_rate_of_the_fastest_reaction_per_site_per_second": {"r²SCAN+rVV10": [-7.9, -7.0, -6.3], "rev-vdW-DF2": [-7.7, -6.8, -6.1], "optB88-vdW": [-6.4, -5.7, -5.1], "HSE06-D3(BJ)": [-7.4, -6.5, -5.9], "ωB97M-V": [-9.5, -8.4, -7.5], "spread": [3.1, 2.7, 2.4]}, "other_reactions": [{"equation": "O–H* + Si₃H₈ → O–SiH₂(SiH₃)* + SiH₄", "r²SCAN+rVV10": {"top_eV": 1.2, "reaction_energy_with_the_by_product_in_the_gas_eV": -1.09}}]}}, "comparison": {"about": "These are calculated steps on ideal slabs, and no forecast of whether or where a film grows, even where the methods agree. A rule that we built on such steps called 22 of 50 published cases of selective deposition rightly (44%), where always saying “no selectivity” gets 25. What follows comes from the same states as the rates above. The precursor's uptake is how often an empty site gains it for at least a second. Where the bound molecule stays that long, every collision is assumed to count, less any that a calculated saddle before that state turns back. Otherwise it's the collisions times the chance of its likeliest reaction that leaves its central atom there. It has a range where a product can fall back or carry that atom off, or where the whole molecule, if it ignored its neighbours, would fill most sites but leaves within a second, as the further step that uses that state up takes a second or no time. Where r²SCAN+rVV10 has a by-product leave within that second, its calculated exit is the further step, and gives no range.", "log10_of_the_precursor's_uptake_on_Cl-terminated SiGe_over_that_on_SiO₂": {"r²SCAN+rVV10": ["-5.0 to -2.0", "-4.3 to -1.7", "-3.8 to -1.5"], "rev-vdW-DF2": ["-4.5 to -1.7", "-3.9 to -1.5", "-3.5 to -1.3"], "optB88-vdW": ["-5.2 to -1.9", "-4.5 to -1.6", "-4.0 to -1.4"], "HSE06-D3(BJ)": ["-4.9 to -1.5", "-4.2 to -1.3", "-3.7 to -1.1"], "ωB97M-V": ["-4.3 to 0.5", "-3.7 to 0.5", "-3.3 to 0.4"], "spread": [2.5, 2.2, 1.9]}, "at_500_C": "By r²SCAN+rVV10, on Cl-terminated SiGe the precursor is taken up by reacting (Cl* + Si₃H₈ → SiH₃* + SiH₂(SiH₃)Cl), at under 10^-10 s⁻¹, or at about 10^-9 s⁻¹ if the product of another path (Cl* + Si₃H₈ → H* + SiH(SiH₃)₂Cl), which can fall back or desorb, is used up at once. On Cl-terminated SiGe that reaction may have an easier way than the one that is given, so the rate may be too low. On SiO₂ the precursor is taken up by reacting (O–H* + Si₃H₈ → O–SiH(SiH₃)₂* + H₂), at about 10^-7 s⁻¹. Its calculated uptake is at least tenfold faster on SiO₂ by r²SCAN+rVV10, rev-vdW-DF2, optB88-vdW and HSE06-D3(BJ), but left undecided between the two by ωB97M-V. It's under 10^-4 s⁻¹ on both by all 5 methods."}, "run_times": {"about": "Measured hours of all the calculations that this pair draws on, most of which other records share. A card is a GPU.", "programs": ["dft", "dft", "PET-MAD-S 1.6.0", "simple-dftd3 1.7"], "r²SCAN+rVV10": {"core_hours": 219.11}, "rev-vdW-DF2": {"core_hours": 15.11}, "optB88-vdW": {"core_hours": 14.85}, "HSE06-D3(BJ)": {"core_hours": 96.2}, "ωB97M-V": {"core_hours": 391.97, "card_hours": 0.01}, "searches, and other runs": {"core_hours": 127.71, "card_hours": 0.19}}}